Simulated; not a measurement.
{"title": "Ge₂H₆(g) → GeH₃* + GeH₃*, at the two atoms of one dimer (bare Si and bare Si) on otherwise H-covered Si(001)-2×1, with one Sb atom in the nearest like top site that isn't bonded to the site", "sort": "dissociative adsorption", "process": "epitaxy on Si from the vapour, or its doping, pretreatment or contamination", "equation": "Ge₂H₆(g) → GeH₃* + GeH₃*", "surface": "H-covered Si(001)-2×1, with one Sb atom in the nearest like top site that isn't bonded to the site: rows of dimers, eight to a cell. Each dangling bond bears H, except on Sb and at the reacting site. The site is the two atoms of one dimer (Si and Si), which are bare. What it costs to uncover a site isn't counted. In the equation, * marks a group on the surface.", "molecules": ["digermane"], "series": [{"series": "dissociative adsorption, as a guest atom changes (reaction: Ge₂H₆(g) → GeH₃* + GeH₃*; crystal: Si; face: (001)-2×1; cover of the other sites: H; at the two atoms of one dimer (bare Si and bare Si))", "what_changes": "a guest atom", "here": "with one Sb atom in the nearest like top site that isn't bonded to the site"}, {"series": "dissociative adsorption, as the reaction changes (crystal: Si; face: (001)-2×1; cover of the other sites: H; a guest atom: with one Sb atom in the nearest like top site that isn't bonded to the site; at the two atoms of one dimer (bare Si and bare Si))", "what_changes": "the reaction", "here": "Ge₂H₆(g) → GeH₃* + GeH₃*"}], "method": {"slab": "The slab has 7 atomic layers, and was built at the bulk's r²SCAN+rVV10 lattice constants. Its lowest two layers are held, as is the underside's ending of H. The top's reconstruction and cover were chosen, and weren't tested against others. For this record DFT relaxed all but the 64 held atoms of the slab's 157 (Si₁₁₁SbH₄₅), in a periodic cell of 15.37 by 15.37 Å at 90° (2.36 nm²) that is 27.5 Å high.", "dft": "Plane-wave PAW DFT in our DFT code, with a cutoff of 510 eV (around which the plane waves fade out), the single k-point (0.25, 0.25), Gaussian smearing of 0.02 eV and a dipole correction. Each gas is one molecule in a box, at the same cutoff. Structures were converged on r²SCAN+rVV10's own forces, to 0.03 eV/Å unless a doubt says otherwise, by our optimiser, in which a learned potential only chooses the next point. Each energy is then a single point with a search for lower electronic states, magnetic ones included. The values in HSE06-D3(BJ), rev-vdW-DF2, RPBE and ωB97M-V are such single points on r²SCAN+rVV10's structures, and not those methods' own minima or saddles. RPBE has no dispersion term, so can put a state that dispersion binds, as it does a large adsorbed molecule, far too high.", "search": "Paths were searched with the potential PET-MAD (PET-MAD-S 1.6, learned from r²SCAN without spin), with D3(BJ) added. From 2 choices of reacting atoms it relaxed 310 poses with the bonds half made, tried to climb from 32 of them to saddles, and drove the bonds from 30 other starts, and found 36 paths, repeats included. 7 of the lowest paths were then tried in DFT. A path, or another reaction altogether, may exist.", "zero_point_terms": "They are harmonic, from the vibrations of 14 atoms at and around the reacting bonds, with all the others held. Each is for r²SCAN+rVV10's own states, and needn't suit a method whose value is between others.", "warnings": "The optimiser's points go through the program's interface for dynamics, which can warn of a trajectory's energy whenever the search jumps to an unrelated structure. A real change of electronic state at a given structure shows against its single point, and is then listed as a doubt."}, "known_errors": ["This sort of step missed our check against measurements. Against 3 measured activation energies of hydrides' and HCl's sticking on Si(001) and Ge(001), with zero-point terms added and the lowest of our mechanisms for each, r²SCAN+rVV10 was off by 0.33 eV on average (98% of their mean size), and too low in each. On the same structures the error was 0.26 eV (77%) in HSE06-D3(BJ), 0.21 eV (62%) in rev-vdW-DF2, 0.19 eV (57%) in RPBE. An apparent activation energy of sticking is only a rough measure of the saddle's energy from the gas.", "In 94 random steps of this kind, a second search with two to four times the tries found a path more than 0.1 eV lower, or one with no barrier, in 6, where barriers averaged 1.0 eV. Six slower ones hadn't ended, and neither search can find a mechanism that wasn't among its routes.", "On our structures, mostly of non-metals, VASP's single points repeated 133 of r²SCAN+rVV10's barriers to 0.008 eV on average (1% of their mean size), and 159 reaction energies to 0.012 eV (1%). A finer k-mesh moved such values by under 0.01 eV on average (under 1%), and by 0.17 eV at most.", "Energies are electronic ones, extrapolated to no smearing, with no zero-point, thermal or entropy terms and no spin–orbit coupling. They hold for this slab and coverage, and the slab's size wasn't varied for this case."], "reacting_bonds": {"where_the_product's_search_began": "GeH₃ goes to a surface Si atom and GeH₃ to the other", "bonds_to_form": ["Ge158–Si11", "Ge159–Si12"], "bonds_to_break": ["Ge158–Ge159"]}, "outcome": "No path for this step was found, so the barrier is unknown. One search ended thus: “The search hadn't ended after 540 DFT calculations.” The product is the lowest that a separate search with the potential found, relaxed by DFT.", "values": [{"quantity": "barrier", "definition": "No path was found.", "eV": null}, {"quantity": "adsorption energy", "definition": "The energy of the adsorbed complex less that of the reactants apart. It's negative where the gas binds, before it reacts. Only places near the reacting sites were searched.", "eV": {"r²SCAN+rVV10": -0.55, "HSE06-D3(BJ)": -0.74, "rev-vdW-DF2": -0.54, "RPBE": 0.14}, "agreement": "The slab's 3 methods with dispersion agree on the sign, and span 0.20 eV, or 36% of r²SCAN+rVV10's value. RPBE, without dispersion, has the opposite sign to r²SCAN+rVV10.", "zero_point_term_to_add_eV": {"r²SCAN+rVV10": 0.01}}, {"quantity": "reaction energy", "definition": "The energy of the surface after the step less that of the reactants apart. It's negative where the step releases energy.", "eV": {"r²SCAN+rVV10": -2.7, "HSE06-D3(BJ)": -2.91, "rev-vdW-DF2": -2.49, "RPBE": -1.86}, "agreement": "The slab's 3 methods with dispersion agree on the sign, and span 0.42 eV, or 16% of r²SCAN+rVV10's value. RPBE, without dispersion, has the same sign as r²SCAN+rVV10.", "zero_point_term_to_add_eV": {"r²SCAN+rVV10": 0.04}}], "notes": ["HSE06-D3(BJ)'s values are less sure, since the program warned of the surface before the step (dispersion reference change)."], "states": {"about": "All of these are r²SCAN+rVV10's, unless a key names another method. An atom's number is its place in the cell, and a bonded neighbour is any atom within about 1.3 times the sum of the covalent radii, which at a saddle can be a mere contact. Energies count from the surface before the step, with any arriving gas far away. Stiff vibrations are the harmonic ones above 1300 cm⁻¹, of the atoms around the reacting bonds alone. Bader's charges are left out where their basins were doubtful, and on a slab with covalent bonds between like atoms, where their signs can mislead. Löwdin's are on another scale, and are too positive by the electrons that their orbitals miss, as their mean shows. A slab's gap and edges are those of the whole thin slab at its k-points, surface states and underside included, so they aren't the material's own. Those points omit Γ, so they can overstate even the slab's gap, and serve only to compare states. Where a molecule has no bound empty level, its LUMO is a state of its box. The dipole is the whole cell's, and is positive where its positive end is on top.", "in_order": [{"state": "the surface before the step", "is": "a minimum", "bonded_neighbours_Å": {"Si11": "Si12 2.29, Si27 2.37, Si23 2.37", "Si12": "Si11 2.29, Si28 2.33, Si24 2.33"}, "loewdin_charges_e": {"Si11": -0.14, "Si12": 0.22, "mean of all atoms": 0.04}, "gap_eV": {"r²SCAN+rVV10": 1.16, "HSE06-D3(BJ)": 1.54}, "band_edges_from_the_vacuum_eV": {"r²SCAN+rVV10": {"highest_filled": -5.14, "lowest_empty": -3.99}, "HSE06-D3(BJ)": {"highest_filled": -5.33, "lowest_empty": -3.78}}, "dipole_e_Å": 0.11}, {"state": "the arriving gas", "is": "a molecule of Ge₂H₆", "lengths_Å": {"Ge158–Ge159": 2.4}, "stiff_vibrations_per_cm": [2136, 2141, 2145, 2146, 2155, 2156], "bonded_neighbours_Å": {"Ge158": "H165 1.52, H164 1.52, H163 1.52, Ge159 2.40", "Ge159": "H161 1.52, H162 1.52, H160 1.52, Ge158 2.40"}, "loewdin_charges_e": {"Ge158": 0.28, "Ge159": 0.28, "mean of all atoms": 0.04}, "homo_lumo_gap_eV": {"r²SCAN+rVV10": 6.99, "HSE06-D3(BJ)": 7.16}}, {"state": "the adsorbed complex", "is": "a minimum off the path, the lowest that was found with the gas whole, which may lie at another site", "energy_eV": -0.55, "lengths_Å": {"Ge158–Ge159": 2.4, "H162–Si11": 1.79, "Ge159–Si11": 3.23}, "stiff_vibrations_per_cm": [1776, 2137, 2145, 2159, 2166, 2183], "bonded_neighbours_Å": {"Si11": "H162 1.79, Si27 2.34, Si23 2.35, Si12 2.37", "Ge158": "H163 1.52, H164 1.52, H165 1.52, Ge159 2.40", "Ge159": "H160 1.52, H161 1.52, H162 1.60, Ge158 2.40", "H162": "Ge159 1.60, Si11 1.79"}, "loewdin_charges_e": {"Si11": 0.24, "Ge158": 0.29, "Ge159": 0.38, "H162": -0.07, "mean of all atoms": 0.04}, "gap_eV": {"r²SCAN+rVV10": 1.36, "HSE06-D3(BJ)": 1.78}, "dipole_e_Å": 0.52, "other_bonds_since_the_reactants": "Si11–H162 formed"}, {"state": "the surface after the step", "is": "a minimum", "energy_eV": -2.7, "lengths_Å": {"Ge158–Si11": 2.38, "Ge159–Si12": 2.37, "Ge158–Ge159": 4.14}, "stiff_vibrations_per_cm": [2116, 2118, 2128, 2130, 2133, 2135], "bonded_neighbours_Å": {"Si11": "Si27 2.35, Si23 2.35, Si12 2.41, Ge158 2.38", "Si12": "Si28 2.36, Si24 2.36, Si11 2.41, Ge159 2.37", "Ge158": "H164 1.53, H163 1.53, H165 1.53, Si11 2.38", "Ge159": "H160 1.53, H162 1.53, H161 1.53, Si12 2.37"}, "loewdin_charges_e": {"Si11": 0.04, "Si12": 0.04, "Ge158": 0.23, "Ge159": 0.24, "mean of all atoms": 0.04}, "gap_eV": {"r²SCAN+rVV10": 1.98, "HSE06-D3(BJ)": 2.43}, "band_edges_from_the_vacuum_eV": {"r²SCAN+rVV10": {"highest_filled": -5.4, "lowest_empty": -3.41}, "HSE06-D3(BJ)": {"highest_filled": -5.64, "lowest_empty": -3.21}}, "dipole_e_Å": 0.17}]}, "structures": {"about": "Positions in Å of the reacting groups and the atoms that hold them, with the vacuum along +z. The slab is periodic in its plane, so two bonded atoms may be printed a cell apart. The minima and saddles are r²SCAN+rVV10's.", "the surface before the step": "Si11 8.25 7.71 15.16; Si12 10.46 7.69 14.53; Si23 7.80 5.83 13.79; Si24 11.42 5.72 13.76; Si27 7.80 9.58 13.79; Si28 11.43 9.66 13.76", "the surface after the step": "Si11 8.39 7.70 14.98; Si12 10.80 7.70 14.99; Si23 7.81 5.78 13.75; Si24 11.42 5.77 13.77; Si27 7.80 9.62 13.76; Si28 11.41 9.61 13.76; Ge158 7.51 7.63 17.18; Ge159 11.64 7.74 17.21; H160 11.43 6.39 17.90; H161 13.14 8.05 17.19; H162 10.94 8.82 18.02; H163 8.34 6.71 18.07; H164 7.50 9.02 17.81; H165 6.08 7.11 17.15"}, "run_times": ["relaxations with the learned potential PET-MAD and D3(BJ) (157 atoms): 91 s on 8 vCPUs (Intel Xeon).", "search for the step's paths with the learned potential PET-MAD and D3(BJ), 2 runs (165 atoms): 4,398 to 5,908 s each on 16 vCPUs (AMD EPYC, Intel Xeon).", "r²SCAN+rVV10 relaxation in our DFT code, with the learned potential PET-MAD choosing the steps, 8 runs (157 to 165 atoms): 83 to 154 s each on 16 vCPUs (AMD EPYC, Intel Xeon).", "r²SCAN+rVV10 single point in our DFT code, with a search for lower electronic states, 8 runs (157 to 165 atoms): 150 to 580 s each on 16 vCPUs (AMD EPYC, Intel Xeon).", "r²SCAN+rVV10 relaxation of a molecule in our DFT code, with the learned potential PET-MAD choosing the steps (8 atoms): 21 s on 8 vCPUs (AMD EPYC).", "r²SCAN+rVV10 single point of a molecule in our DFT code, with a search for lower electronic states (8 atoms): 20 s on 8 vCPUs (AMD EPYC).", "r²SCAN+rVV10 search for saddles and their ends in our DFT code, with the learned potential PET-MAD choosing the steps, 2 runs (165 atoms): 15,943 to 16,821 s each on 16 vCPUs (AMD EPYC, Intel Xeon).", "search for the lowest product with the learned potential PET-MAD and D3(BJ) (165 atoms): 387 s on 16 vCPUs (AMD EPYC).", "rev-vdW-DF2 single point of a molecule in our DFT code, with a search for lower electronic states (8 atoms): 14 s on 8 vCPUs (AMD EPYC).", "RPBE single point of a molecule in our DFT code, with a search for lower electronic states (8 atoms): 6 s on 8 vCPUs (AMD EPYC).", "HSE06-D3(BJ) single point of a molecule in our DFT code, with a search for lower electronic states (8 atoms): 18 s on 8 vCPUs (AMD EPYC).", "rev-vdW-DF2 single point in our DFT code, with a search for lower electronic states, 4 runs (157 to 165 atoms): 64 to 140 s each on 16 vCPUs (AMD EPYC, Intel Xeon).", "RPBE single point in our DFT code, with a search for lower electronic states, 4 runs (157 to 165 atoms): 90 to 104 s each on 16 vCPUs (AMD EPYC, Intel Xeon).", "HSE06-D3(BJ) single point in our DFT code, with a search for lower electronic states, 4 runs (157 to 165 atoms): 21 to 25 s each on one H200.", "r²SCAN+rVV10 force constants by finite differences in our DFT code, 4 runs (157 to 165 atoms): 1,057 to 4,258 s each on 16 vCPUs (AMD EPYC, Intel Xeon).", "r²SCAN+rVV10 force constants by finite differences in our DFT code (8 atoms): 106 s on 8 vCPUs (AMD EPYC).", "ωB97M-V single point in our DFT code, with a search for lower electronic states, 2 runs (165 atoms): 76 to 83 s each on one H200."]}